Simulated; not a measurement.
{"formula": "RbKTlCl3", "space_group": "P2_1/m", "property": "orbital make-up of the electronic states", "method": {"name": "r²SCAN+rVV10, with Löwdin's projections of the states", "program": "our DFT code", "known_error": "In our tests on 61 crystals, our DFT code and VASP agreed within 0.05 eV on a centre and 1 point on a share nine times in ten, but another choice of orbitals often changes a share by 10 to 60% of itself, and typically moves a centre by 0.1 eV, or by 0.3 for an early metal's d and 0.7 for a metal's p."}, "notes": ["Our DFT code projects the states on free atoms' orbitals, made orthogonal by Löwdin's method, and our own script averages over energy, so counts and shares are approximate.", "A shell's centre is the mean energy of the middle 80% of its filled states, over all its element's atoms, and its marks are the means around their 10% and 90% points. Its count includes its share of the bonds, so a formally empty shell has one too.", "Energies are from the valence-band top, and states are counted down to −17 eV. A shell may have gaps between its marks, so its centre is a mean and needn't be a level. Weight in a distant band can pull a mark far out, and the centre too.", "The shares of the highest filled and the lowest empty state are means over any states that are degenerate with them. Those within 0.3 eV can differ, since a flatter band nearby can outweigh that state.", "The rest of the states lies in shells that aren't named, such as most elements' outer s, or in no orbital, as between the atoms. Most metals' empty p shells aren't projected on, so their neighbours' counts and shares take in part of that weight.", "These states are calculated without spin–orbit coupling, which would split Rb 4p and Tl 6p.", "The remaining notes are on the crystal's structure and ground state.", "Without spin–orbit coupling, the gap in r²SCAN+rVV10 of a halide of Tl or Pb is typically about 10% too narrow.", "With spin–orbit coupling a gap in r²SCAN+rVV10 is usually too narrow, so it needn't be nearer the real one than the gap without."], "structure": {"cell": {"a": 7.895, "b": 4.274, "c": 11.753, "beta": 103.27}, "sites": [["Rb", "2e", 0.1553, 0.25, 0.2004], ["K", "2e", 0.7327, 0.25, 0.4488], ["Tl", "2e", 0.3661, 0.25, 0.8661], ["Cl", "2e", 0.0555, 0.25, 0.6626], ["Cl", "2e", 0.5499, 0.25, 0.6553], ["Cl", "2e", 0.7859, 0.25, 0.0036]], "relaxed_in": "r²SCAN+rVV10", "starting_structure": "a calculated one from the Alexandria database"}, "values": {"filled_shells": {"Rb 4p": {"electrons_per_atom": 6.0, "centre_eV": -9.09, "lower_mark_eV": -9.2, "upper_mark_eV": -9.0}, "K 3p": {"electrons_per_atom": 6.0, "centre_eV": -11.87, "lower_mark_eV": -12.0, "upper_mark_eV": -11.8}, "Tl 6s": {"electrons_per_atom": 1.9, "centre_eV": -3.24, "lower_mark_eV": -4.6, "upper_mark_eV": -0.1}, "Tl 6p": {"electrons_per_atom": 0.8, "centre_eV": null, "lower_mark_eV": null, "upper_mark_eV": -1.5}, "Cl 3p": {"electrons_per_atom": 5.7, "centre_eV": -1.43, "lower_mark_eV": -2.3, "upper_mark_eV": -0.7}}, "shares_within_0.3_eV_of_the_valence_band_top_percent": {"Cl 3p": 70, "Tl 6s": 27, "Tl 6p": 1, "the rest": 2}, "shares_within_0.3_eV_of_the_conduction_band_bottom_percent": {"Tl 6p": 76, "Cl 3p": 14, "Tl 6s": 1, "the rest": 9}, "shares_of_the_highest_filled_state_percent": {"Cl 3p": 77, "Tl 6s": 21, "the rest": 2}, "shares_of_the_lowest_empty_state_percent": {"Tl 6p": 77, "Cl 3p": 14, "Tl 6s": 1, "the rest": 9}}, "ground_state": {"method": "r²SCAN+rVV10", "program": "our DFT code", "energy_above_hull_meV_per_atom": 43, "magnetic_order": "none"}, "notes_on_the_results": {"notes": ["Part of Tl 6p lies far down, among the s bands, which pull its lower mark down to −13.8 eV, and can pull its centre too, which comes out at −4.05 eV, so neither is given as a value.", "The highest energy at which Rb 4p holds most of the states is −8.98 eV, and the next band begins 4.25 eV above that. The highest energy at which K 3p holds most of the states is −11.68 eV, and the next band begins 1.80 eV above that."]}, "run_times": {"this_property": ["Our DFT code, r²SCAN+rVV10 single point with density of states (12 atoms, 72 k-points, 520-point k-mesh for the density of states): 40 s on 16 vCPUs (Intel Xeon)."]}}